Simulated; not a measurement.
{"material": "amorphous Si₂Sm₂O₇ on GaN", "family": "amorphous insulators on GaN and silicon carbide", "design": {"channel": "GaN", "host": "Si", "guest": "Sm", "share": 0.5, "nitrogen": 0}, "what": "one periodic stack of amorphous Si₂Sm₂O₇ and GaN(0001), with two interfaces", "formula": "Ga120Sm20H18N120O79Si20", "method": "Quenched from the melt with the learned potential PET-MAD, and partly relaxed in r²SCAN (our DFT code) with the channel's inner planes held. The barriers use this stack's line-up, HSE06 edges for the channel, and dielectric-dependent PBE0 edges for the vibrating glass. The channel is two mirrored halves, whose backs are capped with hydrogen and face each other across a gap.", "check_against_measurements": {"summary": "Barriers for holes were compared with 18 photoemission values from three groups, mostly of simple oxides on GaN. A change of insulator within one group's values was 0.63 eV off, against 1.03 eV for predicting no change, but among the metal oxides alone it was hardly better than predicting no change. Barriers for electrons failed the same check (1.6 eV off, no better than no change), and oxynitrides, the interface's own dipole and the other properties are unchecked.", "properties": {"barrier for holes": {"bar": "missed, with an error in a change of 0.63 eV, where 0.5 was allowed and predicting no change gives 1.03", "least_change_taken_as_resolved": "0.65 eV"}}, "failed": {"barrier for electrons": "an error in a change of 1.63 eV, against a bar of 0.50 and 1.60 for predicting no change"}}, "known_limit": "Against 12 measured cases on GaN and SiC, ten of this method's conduction edges were within about 0.8 eV, as often high as low. MgO's was about 3 eV too low, and that of an oxide of Al and Ti 1.5 eV too high. So a change in the barrier for electrons between insulators was no better than predicting none. Where our DFT code holds a lanthanide's 4f shell in the core, it uses pslibrary's PAW files with an added f projector. That projector was set by agreement with VASP, so a repeat in VASP isn't wholly independent.", "caveats": ["The learned potential treated Sm as Y. DFT has Sm with its 4f shell in the core, so the edges leave out any 4f levels.", "By our own rule, a cell is partly crystallised if its cations' strongest Bragg peak is over half a perfect crystal's. Glassy ones have 0.15 to 0.4 of it, and some lie between.", "The hybrid's gaps of these glasses can miss those of real films by about 2 eV either way. Silica's is 9.9 eV against a measured 8.9 (Afanas'ev and Stesmans, 2000), and MgO's barriers on GaN are 2.3 eV for holes and 0.1 for electrons, against a measured 1.2 and 2.8 (Supardan and colleagues, 2019)."], "against_photoemission": "This very pair wasn't compared. In the check's SiO₂ on GaN, the barrier for holes is within 0.1 eV of the median of 2 series of measurements (whose values span 1.2 eV). This design may miss by another amount.", "quench_ps": 13.8, "partly_crystallised": false, "strongest_bragg_peak_of_the_cations": 0.275, "barriers_ev": {"electrons": 2.579, "holes": 1.288}, "r2scan_gap_at_one_k_point_ev": 2.247, "largest_force_left_ev_angstrom": 0.037, "structure_from_learned_potential": {"lattice_angstrom": [[9.567, 5.524, 0.0], [-9.567, 5.524, 0.0], [0.0, 0.0, 45.949]], "sites_fractional": [["Ga", 0.9989, 0.4974, 0.6123], ["Ga", 0.1683, 0.8307, 0.6088], ["Ga", 0.9987, 0.9964, 0.608], ["Ga", 0.1643, 0.3309, 0.6137], ["Ga", 0.3312, 0.6644, 0.6089], ["Ga", 0.33, 0.1628, 0.6101], ["Ga", 0.505, 0.496, 0.6121], ["Ga", 0.663, 0.8289, 0.6093], ["Ga", 0.5012, 0.9975, 0.6113], ["Ga", 0.663, 0.3253, 0.6101], ["Ga", 0.8363, 0.6655, 0.6087], ["Ga", 0.8344, 0.1681, 0.6114], ["N", 0.1649, 0.663, 0.596], ["N", 0.3363, 0.9992, 0.5969], ["N", 0.165, 0.1663, 0.5971], ["N", 0.3358, 0.4963, 0.599], ["N", 0.4969, 0.8314, 0.5954], ["N", 0.4987, 0.3294, 0.596], ["N", 0.6672, 0.6629, 0.5969], ["N", 0.831, 0.9979, 0.5971], ["N", 0.6661, 0.1619, 0.5967], ["N", 0.8301, 0.4944, 0.5974], ["N", 0.0005, 0.8314, 0.5947], ["N", 0.0013, 0.3326, 0.5969], ["Ga", 0.166, 0.6657, 0.5539], ["Ga", 0.3344, 0.0002, 0.5542], ["Ga", 0.1669, 0.1676, 0.5543], ["Ga", 0.3335, 0.4987, 0.5551], ["Ga", 0.4994, 0.8336, 0.5536], ["Ga", 0.5001, 0.3332, 0.5541], ["Ga", 0.6662, 0.6657, 0.5541], ["Ga", 0.8327, 0.0002, 0.5542], ["Ga", 0.6666, 0.1656, 0.5542], ["Ga", 0.8333, 0.4988, 0.5544], ["Ga", 0.0002, 0.8332, 0.553], ["Ga", 0.0006, 0.3335, 0.5548], ["N", 0.0, 0.5, 0.5402], ["N", 0.1667, 0.8333, 0.5402], ["N", 0.0, 0.0, 0.5402], ["N", 0.1667, 0.3333, 0.5402], ["N", 0.3333, 0.6667, 0.5402], ["N", 0.3333, 0.1667, 0.5402], ["N", 0.5, 0.5, 0.5402], ["N", 0.6667, 0.8333, 0.5402], ["N", 0.5, 0.0, 0.5402], ["N", 0.6667, 0.3333, 0.5402], ["N", 0.8333, 0.6667, 0.5402], ["N", 0.8333, 0.1667, 0.5402], ["Ga", 0.0, 0.5, 0.4976], ["Ga", 0.1667, 0.8333, 0.4976], ["Ga", 0.0, 0.0, 0.4976], ["Ga", 0.1667, 0.3333, 0.4976], ["Ga", 0.3333, 0.6667, 0.4976], ["Ga", 0.3333, 0.1667, 0.4976], ["Ga", 0.5, 0.5, 0.4976], ["Ga", 0.6667, 0.8333, 0.4976], ["Ga", 0.5, 0.0, 0.4976], ["Ga", 0.6667, 0.3333, 0.4976], ["Ga", 0.8333, 0.6667, 0.4976], ["Ga", 0.8333, 0.1667, 0.4976], ["N", 0.1667, 0.6667, 0.4836], ["N", 0.3333, 1.0, 0.4836], ["N", 0.1667, 0.1667, 0.4836], ["N", 0.3333, 0.5, 0.4836], ["N", 0.5, 0.8333, 0.4836], ["N", 0.5, 0.3333, 0.4836], ["N", 0.6667, 0.6667, 0.4836], ["N", 0.8333, 1.0, 0.4836], ["N", 0.6667, 0.1667, 0.4836], ["N", 0.8333, 0.5, 0.4836], ["N", 0.0, 0.8333, 0.4836], ["N", 1.0, 0.3333, 0.4836], ["Ga", 0.1667, 0.6667, 0.4411], ["Ga", 0.3333, 1.0, 0.4411], ["Ga", 0.1667, 0.1667, 0.4411], ["Ga", 0.3333, 0.5, 0.4411], ["Ga", 0.5, 0.8333, 0.4411], ["Ga", 0.5, 0.3333, 0.4411], ["Ga", 0.6667, 0.6667, 0.4411], ["Ga", 0.8333, 1.0, 0.4411], ["Ga", 0.6667, 0.1667, 0.4411], ["Ga", 0.8333, 0.5, 0.4411], ["Ga", 0.0, 0.8333, 0.4411], ["Ga", 1.0, 0.3333, 0.4411], ["N", 0.0, 0.5, 0.4271], ["N", 0.1667, 0.8333, 0.4271], ["N", 0.0, 0.0, 0.4271], ["N", 0.1667, 0.3333, 0.4271], ["N", 0.3333, 0.6667, 0.4271], ["N", 0.3333, 0.1667, 0.4271], ["N", 0.5, 0.5, 0.4271], ["N", 0.6667, 0.8333, 0.4271], ["N", 0.5, 0.0, 0.4271], ["N", 0.6667, 0.3333, 0.4271], ["N", 0.8333, 0.6667, 0.4271], ["N", 0.8333, 0.1667, 0.4271], ["Ga", 0.0, 0.5, 0.3845], ["Ga", 0.1667, 0.8333, 0.3845], ["Ga", 0.0, 0.0, 0.3845], ["Ga", 0.1667, 0.3333, 0.3845], ["Ga", 0.3333, 0.6667, 0.3845], ["Ga", 0.3333, 0.1667, 0.3845], ["Ga", 0.5, 0.5, 0.3845], ["Ga", 0.6667, 0.8333, 0.3845], ["Ga", 0.5, 0.0, 0.3845], ["Ga", 0.6667, 0.3333, 0.3845], ["Ga", 0.8333, 0.6667, 0.3845], ["Ga", 0.8333, 0.1667, 0.3845], ["N", 0.1667, 0.6667, 0.3706], ["N", 0.3333, 1.0, 0.3706], ["N", 0.1667, 0.1667, 0.3706], ["N", 0.3333, 0.5, 0.3706], ["N", 0.5, 0.8333, 0.3706], ["N", 0.5, 0.3333, 0.3706], ["N", 0.6667, 0.6667, 0.3706], ["N", 0.8333, 1.0, 0.3706], ["N", 0.6667, 0.1667, 0.3706], ["N", 0.8333, 0.5, 0.3706], ["N", 0.0, 0.8333, 0.3706], ["N", 1.0, 0.3333, 0.3706], ["H", 0.3333, 1.0, 0.3484], ["H", 0.1667, 0.1667, 0.3484], ["H", 0.3333, 0.5, 0.3484], ["H", 0.5, 0.8333, 0.3484], ["H", 0.6667, 0.6667, 0.3484], ["H", 0.6667, 0.1667, 0.3484], ["H", 0.8333, 0.5, 0.3484], ["H", 0.0, 0.8333, 0.3484], ["H", 1.0, 0.3333, 0.3484], ["Ga", 0.0009, 0.4995, 0.9954], ["Ga", 0.1703, 0.8337, 0.0004], ["Ga", 0.9998, 0.0024, 0.997], ["Ga", 0.1714, 0.3353, 0.0046], ["Ga", 0.3339, 0.666, 0.0009], ["Ga", 0.3331, 0.1624, 0.9987], ["Ga", 0.5003, 0.4973, 0.0018], ["Ga", 0.6668, 0.833, 0.0074], ["Ga", 0.5001, 0.0029, 0.0033], ["Ga", 0.6667, 0.3327, 0.9978], ["Ga", 0.8354, 0.6639, 0.9977], ["Ga", 0.8296, 0.1682, 0.0008], ["N", 0.1657, 0.6643, 0.0132], ["N", 0.3312, 0.9983, 0.0158], ["N", 0.1664, 0.1632, 0.0135], ["N", 0.3385, 0.5031, 0.0165], ["N", 0.5002, 0.8339, 0.0148], ["N", 0.4987, 0.33, 0.0135], ["N", 0.6692, 0.6659, 0.0136], ["N", 0.834, 0.001, 0.0139], ["N", 0.6657, 0.1692, 0.0152], ["N", 0.8352, 0.4983, 0.0127], ["N", 0.0003, 0.835, 0.0118], ["N", 0.0009, 0.3348, 0.0137], ["Ga", 0.1653, 0.6655, 0.0559], ["Ga", 0.3323, 0.9999, 0.0572], ["Ga", 0.167, 0.165, 0.0562], ["Ga", 0.3345, 0.5008, 0.0578], ["Ga", 0.4984, 0.8332, 0.0577], ["Ga", 0.4999, 0.3316, 0.056], ["Ga", 0.6676, 0.6648, 0.0571], ["Ga", 0.8359, 0.0023, 0.057], ["Ga", 0.6669, 0.1682, 0.0569], ["Ga", 0.834, 0.4991, 0.0552], ["Ga", 0.0, 0.8338, 0.0553], ["Ga", 0.9997, 0.3348, 0.0562], ["N", 0.0, 0.5, 0.0705], ["N", 0.1667, 0.8333, 0.0705], ["N", 0.0, 0.0, 0.0705], ["N", 0.1667, 0.3333, 0.0705], ["N", 0.3333, 0.6667, 0.0705], ["N", 0.3333, 0.1667, 0.0705], ["N", 0.5, 0.5, 0.0705], ["N", 0.6667, 0.8333, 0.0705], ["N", 0.5, 0.0, 0.0705], ["N", 0.6667, 0.3333, 0.0705], ["N", 0.8333, 0.6667, 0.0705], ["N", 0.8333, 0.1667, 0.0705], ["Ga", 0.0, 0.5, 0.113], ["Ga", 0.1667, 0.8333, 0.113], ["Ga", 0.0, 0.0, 0.113], ["Ga", 0.1667, 0.3333, 0.113], ["Ga", 0.3333, 0.6667, 0.113], ["Ga", 0.3333, 0.1667, 0.113], ["Ga", 0.5, 0.5, 0.113], ["Ga", 0.6667, 0.8333, 0.113], ["Ga", 0.5, 0.0, 0.113], ["Ga", 0.6667, 0.3333, 0.113], ["Ga", 0.8333, 0.6667, 0.113], ["Ga", 0.8333, 0.1667, 0.113], ["N", 0.1667, 0.6667, 0.127], ["N", 0.3333, 1.0, 0.127], ["N", 0.1667, 0.1667, 0.127], ["N", 0.3333, 0.5, 0.127], ["N", 0.5, 0.8333, 0.127], ["N", 0.5, 0.3333, 0.127], ["N", 0.6667, 0.6667, 0.127], ["N", 0.8333, 1.0, 0.127], ["N", 0.6667, 0.1667, 0.127], ["N", 0.8333, 0.5, 0.127], ["N", 0.0, 0.8333, 0.127], ["N", 1.0, 0.3333, 0.127], ["Ga", 0.1667, 0.6667, 0.1696], ["Ga", 0.3333, 1.0, 0.1696], ["Ga", 0.1667, 0.1667, 0.1696], ["Ga", 0.3333, 0.5, 0.1696], ["Ga", 0.5, 0.8333, 0.1696], ["Ga", 0.5, 0.3333, 0.1696], ["Ga", 0.6667, 0.6667, 0.1696], ["Ga", 0.8333, 1.0, 0.1696], ["Ga", 0.6667, 0.1667, 0.1696], ["Ga", 0.8333, 0.5, 0.1696], ["Ga", 0.0, 0.8333, 0.1696], ["Ga", 1.0, 0.3333, 0.1696], ["N", 0.0, 0.5, 0.1835], ["N", 0.1667, 0.8333, 0.1835], ["N", 0.0, 0.0, 0.1835], ["N", 0.1667, 0.3333, 0.1835], ["N", 0.3333, 0.6667, 0.1835], ["N", 0.3333, 0.1667, 0.1835], ["N", 0.5, 0.5, 0.1835], ["N", 0.6667, 0.8333, 0.1835], ["N", 0.5, 0.0, 0.1835], ["N", 0.6667, 0.3333, 0.1835], ["N", 0.8333, 0.6667, 0.1835], ["N", 0.8333, 0.1667, 0.1835], ["Ga", 0.0, 0.5, 0.2261], ["Ga", 0.1667, 0.8333, 0.2261], ["Ga", 0.0, 0.0, 0.2261], ["Ga", 0.1667, 0.3333, 0.2261], ["Ga", 0.3333, 0.6667, 0.2261], ["Ga", 0.3333, 0.1667, 0.2261], ["Ga", 0.5, 0.5, 0.2261], ["Ga", 0.6667, 0.8333, 0.2261], ["Ga", 0.5, 0.0, 0.2261], ["Ga", 0.6667, 0.3333, 0.2261], ["Ga", 0.8333, 0.6667, 0.2261], ["Ga", 0.8333, 0.1667, 0.2261], ["N", 0.1667, 0.6667, 0.24], ["N", 0.3333, 1.0, 0.24], ["N", 0.1667, 0.1667, 0.24], ["N", 0.3333, 0.5, 0.24], ["N", 0.5, 0.8333, 0.24], ["N", 0.5, 0.3333, 0.24], ["N", 0.6667, 0.6667, 0.24], ["N", 0.8333, 1.0, 0.24], ["N", 0.6667, 0.1667, 0.24], ["N", 0.8333, 0.5, 0.24], ["N", 0.0, 0.8333, 0.24], ["N", 1.0, 0.3333, 0.24], ["H", 0.3333, 1.0, 0.2622], ["H", 0.1667, 0.1667, 0.2622], ["H", 0.3333, 0.5, 0.2622], ["H", 0.5, 0.8333, 0.2622], ["H", 0.6667, 0.6667, 0.2622], ["H", 0.6667, 0.1667, 0.2622], ["H", 0.8333, 0.5, 0.2622], ["H", 0.0, 0.8333, 0.2622], ["H", 1.0, 0.3333, 0.2622], ["O", 0.6259, 0.2874, 0.6508], ["O", 0.0593, 0.8632, 0.7939], ["O", 0.9754, 0.029, 0.9585], ["O", 0.6937, 0.7087, 0.6975], ["O", 0.3265, 0.5869, 0.7469], ["O", 0.5655, 0.5929, 0.8938], ["O", 0.412, 0.4357, 0.7764], ["O", 0.8185, 0.1843, 0.9621], ["O", 0.848, 0.952, 0.9045], ["Sm", 0.1616, 0.1944, 0.8653], ["Si", 0.9096, 0.2588, 0.8435], ["O", 0.012, 0.8381, 0.6941], ["Sm", 0.7447, 0.763, 0.7729], ["O", 0.3377, 0.6203, 0.8747], ["O", 0.8471, 0.2026, 0.9069], ["Si", 0.7896, 0.0515, 0.8921], ["O", 0.3189, 0.0654, 0.7829], ["Si", 0.3402, 0.9885, 0.948], ["Sm", 0.1566, 0.5121, 0.6772], ["O", 0.0102, 0.5134, 0.6511], ["O", 0.4962, 0.7976, 0.6961], ["O", 0.8197, 0.8128, 0.8222], ["Si", 0.3976, 0.5195, 0.8867], ["Sm", 0.9388, 0.171, 0.7536], ["Si", 0.515, 0.4608, 0.804], ["O", 0.4859, 0.4951, 0.9609], ["O", 0.6001, 0.2663, 0.7655], ["O", 0.6479, 0.8338, 0.7393], ["O", 0.5154, 0.5785, 0.8271], ["Sm", 0.6587, 0.4955, 0.929], ["O", 0.5655, 0.0201, 0.783], ["Si", 0.6631, 0.8326, 0.7044], ["O", 0.907, 0.4075, 0.7573], ["O", 0.9, 0.7794, 0.7439], ["Sm", 0.7831, 0.4106, 0.7978], ["O", 0.7368, 0.1486, 0.7377], ["O", 0.5117, 0.309, 0.6975], ["O", 0.0755, 0.3379, 0.849], ["Si", 0.1941, 0.916, 0.772], ["O", 0.8345, 0.0941, 0.8572], ["O", 0.1553, 0.7496, 0.8869], ["O", 0.7567, 0.9892, 0.6916], ["Si", 0.6008, 0.1262, 0.7552], ["O", 0.1513, 0.8454, 0.6479], ["O", 0.3236, 0.1187, 0.9597], ["Sm", 0.4488, 0.8198, 0.7505], ["O", 0.2922, 0.8652, 0.8436], ["O", 0.8691, 0.3623, 0.8615], ["O", 0.7223, 0.4661, 0.8456], ["Si", 0.3463, 0.5031, 0.9518], ["O", 0.5387, 0.4633, 0.6517], ["Si", 0.1738, 0.8759, 0.8644], ["O", 0.061, 0.0638, 0.8275], ["O", 0.2044, 0.842, 0.96], ["Sm", 0.3933, 0.206, 0.7396], ["O", 0.8294, 0.6513, 0.9584], ["Sm", 0.012, 0.3063, 0.9385], ["Sm", 0.9821, 0.1381, 0.6772], ["Si", 0.9912, 0.9019, 0.8217], ["O", 0.4648, 0.3141, 0.8189], ["O", 0.6138, 0.1886, 0.8463], ["O", 0.2945, 0.619, 0.8136], ["O", 0.0041, 0.5444, 0.8107], ["Sm", 0.7061, 0.9894, 0.8131], ["O", 0.654, 0.3218, 0.8979], ["Sm", 0.1359, 0.5704, 0.8474], ["O", 0.0843, 0.1703, 0.9108], ["O", 0.0584, 0.9109, 0.917], ["O", 0.3427, 0.1832, 0.65], ["O", 0.5468, 0.7683, 0.7901], ["Si", 0.4884, 0.8159, 0.6607], ["O", 0.0168, 0.8189, 0.8501], ["Si", 0.0128, 0.8396, 0.6594], ["O", 0.0795, 0.562, 0.7187], ["Sm", 0.4162, 0.8452, 0.8819], ["O", 0.3906, 0.9908, 0.915], ["O", 0.6515, 0.3304, 0.9584], ["O", 0.2053, 0.3681, 0.9652], ["O", 0.3352, 0.6877, 0.6503], ["O", 0.2859, 0.3231, 0.7293], ["Si", 0.2906, 0.4268, 0.7543], ["O", 0.8689, 0.6945, 0.6492], ["Si", 0.9982, 0.0111, 0.9239], ["O", 0.2499, 0.046, 0.8655], ["Si", 0.011, 0.9074, 0.7251], ["O", 0.1358, 0.3599, 0.7694], ["O", 0.9972, 0.9748, 0.649], ["Si", 0.4888, 0.3004, 0.6627], ["O", 0.5351, 0.8231, 0.8427], ["Sm", 0.0132, 0.7019, 0.9285], ["O", 0.9656, 0.2998, 0.7074], ["O", 0.6253, 0.9781, 0.8981], ["Si", 0.4611, 0.6917, 0.8197], ["Si", 0.7051, 0.3334, 0.8645], ["O", 0.4739, 0.0439, 0.7315], ["O", 0.8356, 0.1782, 0.6511], ["Sm", 0.6953, 0.1639, 0.6855], ["Sm", 0.4075, 0.1047, 0.8268], ["O", 0.8443, 0.9924, 0.7807], ["O", 0.3487, 0.3797, 0.8691], ["O", 0.3639, 0.65, 0.9624], ["O", 0.6091, 0.7914, 0.6473], ["Sm", 0.7294, 0.55, 0.6844], ["O", 0.3112, 0.4749, 0.918], ["O", 0.5126, 0.9717, 0.6525], ["O", 0.1678, 0.969, 0.74], ["O", 0.0163, 0.5035, 0.9551], ["O", 0.485, 0.0052, 0.9638], ["Sm", 0.6445, 0.1611, 0.9306], ["Sm", 0.749, 0.661, 0.8623], ["O", 0.6738, 0.5381, 0.7904], ["O", 0.9975, 0.0469, 0.7213], ["O", 0.2388, 0.7984, 0.7677], ["O", 0.798, 0.4049, 0.7036], ["Sm", 0.1274, 0.5634, 0.7718], ["Si", 0.9293, 0.4194, 0.7217], ["O", 0.8467, 0.2312, 0.8108], ["O", 0.8333, 0.6167, 0.8998], ["O", 0.1488, 0.3297, 0.6539]]}, "structure_after_r2scan": {"lattice_angstrom": [[9.567, 5.524, 0.0], [-9.567, 5.524, 0.0], [0.0, 0.0, 45.949]], "sites_fractional": [["Ga", 0.9997, 0.4999, 0.6126], ["Ga", 0.1688, 0.8332, 0.6084], ["Ga", 0.9988, 0.9985, 0.6074], ["Ga", 0.1648, 0.3346, 0.6131], ["Ga", 0.3314, 0.6675, 0.6083], ["Ga", 0.3308, 0.1667, 0.6102], ["Ga", 0.5046, 0.5001, 0.6113], ["Ga", 0.6633, 0.8324, 0.6087], ["Ga", 0.5008, 0.001, 0.6102], ["Ga", 0.6629, 0.3292, 0.6099], ["Ga", 0.8342, 0.6661, 0.6071], ["Ga", 0.8344, 0.1711, 0.6112], ["N", 0.1648, 0.6655, 0.5957], ["N", 0.3357, 0.0027, 0.5967], ["N", 0.1654, 0.1687, 0.5969], ["N", 0.3357, 0.4997, 0.5983], ["N", 0.4971, 0.8346, 0.5948], ["N", 0.4987, 0.3326, 0.5957], ["N", 0.6665, 0.6664, 0.5961], ["N", 0.8316, 0.0008, 0.5968], ["N", 0.6661, 0.1656, 0.5965], ["N", 0.8309, 0.4959, 0.597], ["N", 0.001, 0.8336, 0.5942], ["N", 0.0015, 0.3354, 0.5967], ["Ga", 0.1657, 0.6658, 0.5538], ["Ga", 0.3343, 0.0009, 0.5542], ["Ga", 0.1672, 0.1682, 0.5543], ["Ga", 0.3334, 0.4991, 0.5549], ["Ga", 0.4993, 0.8338, 0.5533], ["Ga", 0.5001, 0.3334, 0.554], ["Ga", 0.6659, 0.6661, 0.5538], ["Ga", 0.8328, 0.0007, 0.5541], ["Ga", 0.6668, 0.1664, 0.5542], ["Ga", 0.8335, 0.4985, 0.5543], ["Ga", 0.0004, 0.8336, 0.5528], ["Ga", 0.0007, 0.334, 0.5548], ["N", 0.0, 0.5, 0.5402], ["N", 0.1667, 0.8333, 0.5402], ["N", 0.0, 0.0, 0.5402], ["N", 0.1667, 0.3333, 0.5402], ["N", 0.3333, 0.6667, 0.5402], ["N", 0.3333, 0.1667, 0.5402], ["N", 0.5, 0.5, 0.5402], ["N", 0.6667, 0.8333, 0.5402], ["N", 0.5, 0.0, 0.5402], ["N", 0.6667, 0.3333, 0.5402], ["N", 0.8333, 0.6667, 0.5402], ["N", 0.8333, 0.1667, 0.5402], ["Ga", 0.0, 0.5, 0.4976], ["Ga", 0.1667, 0.8333, 0.4976], ["Ga", 0.0, 0.0, 0.4976], ["Ga", 0.1667, 0.3333, 0.4976], ["Ga", 0.3333, 0.6667, 0.4976], ["Ga", 0.3333, 0.1667, 0.4976], ["Ga", 0.5, 0.5, 0.4976], ["Ga", 0.6667, 0.8333, 0.4976], ["Ga", 0.5, 0.0, 0.4976], ["Ga", 0.6667, 0.3333, 0.4976], ["Ga", 0.8333, 0.6667, 0.4976], ["Ga", 0.8333, 0.1667, 0.4976], ["N", 0.1667, 0.6667, 0.4836], ["N", 0.3333, 1.0, 0.4836], ["N", 0.1667, 0.1667, 0.4836], ["N", 0.3333, 0.5, 0.4836], ["N", 0.5, 0.8333, 0.4836], ["N", 0.5, 0.3333, 0.4836], ["N", 0.6667, 0.6667, 0.4836], ["N", 0.8333, 1.0, 0.4836], ["N", 0.6667, 0.1667, 0.4836], ["N", 0.8333, 0.5, 0.4836], ["N", 0.0, 0.8333, 0.4836], ["N", 1.0, 0.3333, 0.4836], ["Ga", 0.1667, 0.6667, 0.4411], ["Ga", 0.3333, 1.0, 0.4411], ["Ga", 0.1667, 0.1667, 0.4411], ["Ga", 0.3333, 0.5, 0.4411], ["Ga", 0.5, 0.8333, 0.4411], ["Ga", 0.5, 0.3333, 0.4411], ["Ga", 0.6667, 0.6667, 0.4411], ["Ga", 0.8333, 1.0, 0.4411], ["Ga", 0.6667, 0.1667, 0.4411], ["Ga", 0.8333, 0.5, 0.4411], ["Ga", 0.0, 0.8333, 0.4411], ["Ga", 1.0, 0.3333, 0.4411], ["N", 0.0, 0.5, 0.4271], ["N", 0.1667, 0.8333, 0.4271], ["N", 0.0, 0.0, 0.4271], ["N", 0.1667, 0.3333, 0.4271], ["N", 0.3333, 0.6667, 0.4271], ["N", 0.3333, 0.1667, 0.4271], ["N", 0.5, 0.5, 0.4271], ["N", 0.6667, 0.8333, 0.4271], ["N", 0.5, 0.0, 0.4271], ["N", 0.6667, 0.3333, 0.4271], ["N", 0.8333, 0.6667, 0.4271], ["N", 0.8333, 0.1667, 0.4271], ["Ga", 0.0, 0.5, 0.3845], ["Ga", 0.1667, 0.8333, 0.3845], ["Ga", 0.0, 0.0, 0.3845], ["Ga", 0.1667, 0.3333, 0.3845], ["Ga", 0.3333, 0.6667, 0.3845], ["Ga", 0.3333, 0.1667, 0.3845], ["Ga", 0.5, 0.5, 0.3845], ["Ga", 0.6667, 0.8333, 0.3845], ["Ga", 0.5, 0.0, 0.3845], ["Ga", 0.6667, 0.3333, 0.3845], ["Ga", 0.8333, 0.6667, 0.3845], ["Ga", 0.8333, 0.1667, 0.3845], ["N", 0.1667, 0.6667, 0.3706], ["N", 0.3333, 1.0, 0.3706], ["N", 0.1667, 0.1667, 0.3706], ["N", 0.3333, 0.5, 0.3706], ["N", 0.5, 0.8333, 0.3706], ["N", 0.5, 0.3333, 0.3706], ["N", 0.6667, 0.6667, 0.3706], ["N", 0.8333, 1.0, 0.3706], ["N", 0.6667, 0.1667, 0.3706], ["N", 0.8333, 0.5, 0.3706], ["N", 0.0, 0.8333, 0.3706], ["N", 1.0, 0.3333, 0.3706], ["H", 0.3333, 1.0, 0.3484], ["H", 0.1667, 0.1667, 0.3484], ["H", 0.3333, 0.5, 0.3484], ["H", 0.5, 0.8333, 0.3484], ["H", 0.6667, 0.6667, 0.3484], ["H", 0.6667, 0.1667, 0.3484], ["H", 0.8333, 0.5, 0.3484], ["H", 0.0, 0.8333, 0.3484], ["H", 1.0, 0.3333, 0.3484], ["Ga", 0.0017, 0.5001, 0.9962], ["Ga", 0.171, 0.8347, 0.001], ["Ga", 0.0012, 0.0042, 0.9966], ["Ga", 0.1733, 0.336, 0.0054], ["Ga", 0.3343, 0.6678, 0.0013], ["Ga", 0.3336, 0.1632, 0.999], ["Ga", 0.5012, 0.4989, 0.0026], ["Ga", 0.6677, 0.8334, 0.0072], ["Ga", 0.5005, 0.0034, 0.0038], ["Ga", 0.6675, 0.3338, 0.9982], ["Ga", 0.8353, 0.6645, 0.9979], ["Ga", 0.8295, 0.1675, 0.001], ["N", 0.1663, 0.6653, 0.0137], ["N", 0.3322, 0.9996, 0.0162], ["N", 0.1671, 0.1633, 0.0139], ["N", 0.3397, 0.5053, 0.017], ["N", 0.5015, 0.8345, 0.0151], ["N", 0.4991, 0.3312, 0.0138], ["N", 0.6702, 0.667, 0.0141], ["N", 0.8353, 0.001, 0.0139], ["N", 0.6665, 0.1699, 0.0154], ["N", 0.8361, 0.4994, 0.013], ["N", 0.0009, 0.8364, 0.0118], ["N", 0.0017, 0.3345, 0.0138], ["Ga", 0.1653, 0.6656, 0.0561], ["Ga", 0.3324, 0.0002, 0.0574], ["Ga", 0.167, 0.1647, 0.0563], ["Ga", 0.3346, 0.5012, 0.0581], ["Ga", 0.4986, 0.8332, 0.0577], ["Ga", 0.4998, 0.3316, 0.0561], ["Ga", 0.6677, 0.6651, 0.0572], ["Ga", 0.836, 0.0022, 0.0569], ["Ga", 0.667, 0.1684, 0.057], ["Ga", 0.834, 0.4994, 0.0553], ["Ga", 0.9999, 0.834, 0.0552], ["Ga", 0.9997, 0.3349, 0.0562], ["N", 0.0, 0.5, 0.0705], ["N", 0.1667, 0.8333, 0.0705], ["N", 0.0, 0.0, 0.0705], ["N", 0.1667, 0.3333, 0.0705], ["N", 0.3333, 0.6667, 0.0705], ["N", 0.3333, 0.1667, 0.0705], ["N", 0.5, 0.5, 0.0705], ["N", 0.6667, 0.8333, 0.0705], ["N", 0.5, 0.0, 0.0705], ["N", 0.6667, 0.3333, 0.0705], ["N", 0.8333, 0.6667, 0.0705], ["N", 0.8333, 0.1667, 0.0705], ["Ga", 0.0, 0.5, 0.113], ["Ga", 0.1667, 0.8333, 0.113], ["Ga", 0.0, 0.0, 0.113], ["Ga", 0.1667, 0.3333, 0.113], ["Ga", 0.3333, 0.6667, 0.113], ["Ga", 0.3333, 0.1667, 0.113], ["Ga", 0.5, 0.5, 0.113], ["Ga", 0.6667, 0.8333, 0.113], ["Ga", 0.5, 0.0, 0.113], ["Ga", 0.6667, 0.3333, 0.113], ["Ga", 0.8333, 0.6667, 0.113], ["Ga", 0.8333, 0.1667, 0.113], ["N", 0.1667, 0.6667, 0.127], ["N", 0.3333, 1.0, 0.127], ["N", 0.1667, 0.1667, 0.127], ["N", 0.3333, 0.5, 0.127], ["N", 0.5, 0.8333, 0.127], ["N", 0.5, 0.3333, 0.127], ["N", 0.6667, 0.6667, 0.127], ["N", 0.8333, 1.0, 0.127], ["N", 0.6667, 0.1667, 0.127], ["N", 0.8333, 0.5, 0.127], ["N", 0.0, 0.8333, 0.127], ["N", 1.0, 0.3333, 0.127], ["Ga", 0.1667, 0.6667, 0.1696], ["Ga", 0.3333, 1.0, 0.1696], ["Ga", 0.1667, 0.1667, 0.1696], ["Ga", 0.3333, 0.5, 0.1696], ["Ga", 0.5, 0.8333, 0.1696], ["Ga", 0.5, 0.3333, 0.1696], ["Ga", 0.6667, 0.6667, 0.1696], ["Ga", 0.8333, 1.0, 0.1696], ["Ga", 0.6667, 0.1667, 0.1696], ["Ga", 0.8333, 0.5, 0.1696], ["Ga", 0.0, 0.8333, 0.1696], ["Ga", 1.0, 0.3333, 0.1696], ["N", 0.0, 0.5, 0.1835], ["N", 0.1667, 0.8333, 0.1835], ["N", 0.0, 0.0, 0.1835], ["N", 0.1667, 0.3333, 0.1835], ["N", 0.3333, 0.6667, 0.1835], ["N", 0.3333, 0.1667, 0.1835], ["N", 0.5, 0.5, 0.1835], ["N", 0.6667, 0.8333, 0.1835], ["N", 0.5, 0.0, 0.1835], ["N", 0.6667, 0.3333, 0.1835], ["N", 0.8333, 0.6667, 0.1835], ["N", 0.8333, 0.1667, 0.1835], ["Ga", 0.0, 0.5, 0.2261], ["Ga", 0.1667, 0.8333, 0.2261], ["Ga", 0.0, 0.0, 0.2261], ["Ga", 0.1667, 0.3333, 0.2261], ["Ga", 0.3333, 0.6667, 0.2261], ["Ga", 0.3333, 0.1667, 0.2261], ["Ga", 0.5, 0.5, 0.2261], ["Ga", 0.6667, 0.8333, 0.2261], ["Ga", 0.5, 0.0, 0.2261], ["Ga", 0.6667, 0.3333, 0.2261], ["Ga", 0.8333, 0.6667, 0.2261], ["Ga", 0.8333, 0.1667, 0.2261], ["N", 0.1667, 0.6667, 0.24], ["N", 0.3333, 1.0, 0.24], ["N", 0.1667, 0.1667, 0.24], ["N", 0.3333, 0.5, 0.24], ["N", 0.5, 0.8333, 0.24], ["N", 0.5, 0.3333, 0.24], ["N", 0.6667, 0.6667, 0.24], ["N", 0.8333, 1.0, 0.24], ["N", 0.6667, 0.1667, 0.24], ["N", 0.8333, 0.5, 0.24], ["N", 0.0, 0.8333, 0.24], ["N", 1.0, 0.3333, 0.24], ["H", 0.3333, 1.0, 0.2622], ["H", 0.1667, 0.1667, 0.2622], ["H", 0.3333, 0.5, 0.2622], ["H", 0.5, 0.8333, 0.2622], ["H", 0.6667, 0.6667, 0.2622], ["H", 0.6667, 0.1667, 0.2622], ["H", 0.8333, 0.5, 0.2622], ["H", 0.0, 0.8333, 0.2622], ["H", 1.0, 0.3333, 0.2622], ["O", 0.626, 0.2993, 0.6503], ["O", 0.0321, 0.8573, 0.7906], ["O", 0.9841, 0.0394, 0.958], ["O", 0.6807, 0.7172, 0.6959], ["O", 0.3179, 0.5822, 0.7429], ["O", 0.5651, 0.62, 0.8959], ["O", 0.4053, 0.4193, 0.7699], ["O", 0.8158, 0.1764, 0.9623], ["O", 0.8567, 0.956, 0.9042], ["Sm", 0.183, 0.2053, 0.8632], ["Si", 0.913, 0.2566, 0.843], ["O", 0.9892, 0.8153, 0.6918], ["Sm", 0.7328, 0.7529, 0.7722], ["O", 0.3235, 0.6124, 0.8755], ["O", 0.8503, 0.2031, 0.9059], ["Si", 0.7947, 0.0515, 0.8916], ["O", 0.2907, 0.0662, 0.7796], ["Si", 0.3387, 0.9882, 0.9488], ["Sm", 0.1662, 0.5192, 0.6793], ["O", 0.0152, 0.5172, 0.6513], ["O", 0.4921, 0.8095, 0.6952], ["O", 0.8109, 0.8171, 0.8226], ["Si", 0.3985, 0.5283, 0.8884], ["Sm", 0.935, 0.1715, 0.7548], ["Si", 0.4912, 0.4452, 0.8015], ["O", 0.4893, 0.5055, 0.962], ["O", 0.5837, 0.2677, 0.7645], ["O", 0.6434, 0.8412, 0.7389], ["O", 0.4861, 0.5641, 0.8227], ["Sm", 0.6501, 0.4927, 0.9287], ["O", 0.5451, 0.0277, 0.7839], ["Si", 0.6584, 0.8433, 0.7042], ["O", 0.8988, 0.3967, 0.7576], ["O", 0.8731, 0.7431, 0.7394], ["Sm", 0.7686, 0.3991, 0.7991], ["O", 0.7237, 0.1437, 0.7394], ["O", 0.5119, 0.3275, 0.6969], ["O", 0.0775, 0.3402, 0.8492], ["Si", 0.1727, 0.9115, 0.7701], ["O", 0.8364, 0.0932, 0.8567], ["O", 0.1496, 0.7509, 0.8859], ["O", 0.7519, 0.998, 0.6913], ["Si", 0.5869, 0.1288, 0.7547], ["O", 0.1515, 0.8477, 0.6474], ["O", 0.325, 0.1206, 0.9602], ["Sm", 0.4356, 0.8223, 0.7479], ["O", 0.2779, 0.8515, 0.8411], ["O", 0.8652, 0.3597, 0.8597], ["O", 0.7072, 0.4583, 0.846], ["Si", 0.3469, 0.5064, 0.9528], ["O", 0.5373, 0.4758, 0.6506], ["Si", 0.1689, 0.8734, 0.8626], ["O", 0.0623, 0.0656, 0.8256], ["O", 0.2035, 0.8431, 0.961], ["Sm", 0.378, 0.2112, 0.7374], ["O", 0.8244, 0.6518, 0.9588], ["Sm", 0.0168, 0.3027, 0.939], ["Sm", 0.9855, 0.1424, 0.6777], ["Si", 0.982, 0.903, 0.8207], ["O", 0.4281, 0.2998, 0.8179], ["O", 0.6168, 0.1897, 0.8427], ["O", 0.2779, 0.6167, 0.8127], ["O", 0.9884, 0.5523, 0.8106], ["Sm", 0.6947, 0.9872, 0.8133], ["O", 0.6479, 0.3129, 0.8967], ["Sm", 0.1193, 0.5739, 0.8484], ["O", 0.0953, 0.1733, 0.9096], ["O", 0.0651, 0.9138, 0.9176], ["O", 0.3456, 0.1934, 0.65], ["O", 0.5293, 0.7674, 0.7884], ["Si", 0.4879, 0.8249, 0.6596], ["O", 0.0135, 0.8203, 0.8482], ["Si", 0.0088, 0.8365, 0.6575], ["O", 0.067, 0.5665, 0.7194], ["Sm", 0.4118, 0.8426, 0.8821], ["O", 0.3894, 0.9915, 0.9159], ["O", 0.652, 0.3306, 0.959], ["O", 0.2131, 0.3668, 0.9665], ["O", 0.3372, 0.6946, 0.6491], ["O", 0.2477, 0.3142, 0.7251], ["Si", 0.2768, 0.4228, 0.7513], ["O", 0.8661, 0.6939, 0.6468], ["Si", 0.0074, 0.0162, 0.9234], ["O", 0.2552, 0.0418, 0.8643], ["Si", 0.9868, 0.8822, 0.7232], ["O", 0.1372, 0.3639, 0.7711], ["O", 0.9971, 0.9743, 0.6482], ["Si", 0.4913, 0.3166, 0.6621], ["O", 0.5218, 0.8095, 0.8419], ["Sm", 0.0119, 0.6964, 0.929], ["O", 0.9612, 0.3026, 0.7079], ["O", 0.6297, 0.9741, 0.897], ["Si", 0.4435, 0.6855, 0.8176], ["Si", 0.6998, 0.328, 0.8636], ["O", 0.4656, 0.0491, 0.7298], ["O", 0.836, 0.1829, 0.6505], ["Sm", 0.6866, 0.168, 0.6857], ["Sm", 0.4043, 0.0901, 0.8213], ["O", 0.8342, 0.984, 0.7809], ["O", 0.3764, 0.3941, 0.8717], ["O", 0.357, 0.651, 0.9625], ["O", 0.6117, 0.8051, 0.6467], ["Sm", 0.7428, 0.5678, 0.6871], ["O", 0.3096, 0.4752, 0.9192], ["O", 0.5078, 0.978, 0.6512], ["O", 0.1443, 0.9431, 0.7367], ["O", 0.0158, 0.5026, 0.9562], ["O", 0.481, 0.9996, 0.9647], ["Sm", 0.6421, 0.1554, 0.9306], ["Sm", 0.7365, 0.6613, 0.8617], ["O", 0.6543, 0.5247, 0.7911], ["O", 0.9729, 0.0207, 0.7211], ["O", 0.2303, 0.8037, 0.769], ["O", 0.7896, 0.4007, 0.705], ["Sm", 0.118, 0.565, 0.7725], ["Si", 0.923, 0.4186, 0.7225], ["O", 0.8563, 0.2306, 0.8099], ["O", 0.8291, 0.6132, 0.8989], ["O", 0.1539, 0.3363, 0.653]]}, "definitions": "The barrier for holes is the channel's valence edge less the insulator's, and that for electrons is the insulator's conduction edge less the channel's. By our own rule, the glass's valence edge passes over one filled level for every 20 anions, which in oxides usually puts it 0.2 to 0.7 eV under the highest, and with nitrogen can put it further. Its conduction edge passes over up to as many empty levels that are spread over fewer than ten atoms.", "run_times": ["r²SCAN and HSE06 on the channel's crystal in our DFT code (4 atoms): 11 s on 16 vCPUs (Intel Xeon).", "melt, quench and vibrations of the glass with PET-MAD, 6 runs (110 atoms): 1,749 to 2,078 s each on 4 vCPUs (AMD EPYC).", "r²SCAN relaxation of the glass in our DFT code, 6 runs (110 atoms): 252 to 716 s each on 16 vCPUs (Intel Xeon).", "levels of the glass in our DFT code, once with HSE06 and twice with dielectric-dependent PBE0, 6 runs (110 atoms): 326 to 575 s each on 16 vCPUs (Intel Xeon).", "melt and quench of the insulator on the channel with PET-MAD, 10 runs (287 atoms): 1,503 to 2,145 s each on 16 vCPUs (AMD EPYC).", "r²SCAN relaxation of the stack in our DFT code, 10 runs (377 atoms): 416 to 1,631 s each on 16 vCPUs (Intel Xeon)."]}